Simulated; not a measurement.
{"formula": "BaMgNiF6", "space_group": "P-31c", "property": "band gap", "method": {"name": "HSE06, without phonons or spin–orbit coupling", "program": "dft", "known_error": "In our tests on 44 magnetic insulators of 3d metals, HSE06 missed the measured gap, mostly an edge of absorption, by 0.7 eV on average, and was usually too wide."}, "notes": ["Excitations within a partly filled d shell can absorb light far below this gap.", "The remaining notes are on the crystal's structure and ground state.", "r²SCAN+U can choose the wrong magnetic order, or give one to a crystal that really has none."], "caution": "The crystal's structure or ground state is in some doubt; see the notes after the results.", "structure": {"cell": {"a": 5.296, "c": 11.162}, "sites": [["Ba", "2b", 0, 0, 0], ["Mg", "2c", "1/3", "2/3", 0.25], ["Ni", "2d", "2/3", "1/3", 0.25], ["F", "12i", 0.0032, 0.3791, 0.1502]], "relaxed_in": "r²SCAN+U (U = 2.4 eV on Ni)", "starting_structure": "a calculated one from the Alexandria database"}, "values": {"band_gap_eV": 6.57, "gap_type": "direct", "valence_top_at": "M", "conduction_bottom_at": "M", "least_direct_gap_eV": 6.57, "sizes_of_the_largest_moments_within_atomic_spheres_μB": {"Ni": 1.76}}, "ground_state": {"method": "r²SCAN+U", "program": "dft", "energy_above_hull_meV_per_atom": 28, "band_gap_eV": 5.48, "magnetic_order": "ferromagnetic", "kind_of_order_is_decided_in_this_method": false}, "notes_on_the_results": {"notes": ["Both edges belong to the minority spin.", "The remaining notes are on the crystal's structure and ground state.", "The magnetic order is undecided, since the lowest states are too close to rank with confidence."]}, "run_times": {"this_property": ["HSE06 single point with band energies (18 atoms, 32 k-points, bands at 2 k-points, spin-polarised): 63 s on 16 vCPUs (AMD EPYC)."]}}